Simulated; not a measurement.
{"step": "RuO(PhEt)* → RuO* + PhEt*", "abbreviations": {"PhEt": "ethylbenzene, C8H10"}, "face": "Ru(10-11)", "about": "Part of a network of reactions for the thermal atomic layer deposition of Ru on itself. The slab was cut from the crystal at rev-vdW-DF2's lattice (a = 2.711, c = 4.276 Å), and is 6.5 Å thick, with its lowest 50% of atoms held. In rev-vdW-DF2 its surface energy is 10% above that of the lowest face that was tried, (0001). In rev-vdW-DF2's tests of this slab with Cl, CO and an adatom, a finer k-mesh than the energies' moved an energy of adsorption by up to 0.02 eV (1.0%), a wider cell (where the site was the same) by 0.008 eV (0.4%), and more held layers by 0.09 eV (4.8%), where the percentages are of those energies' mean size.", "method": "Plane-wave PAW DFT in our DFT code. rev-vdW-DF2 made the structures and vibrations, from starts that learned potentials proposed, and r²SCAN+rVV10, optB88-vdW and RPBE are single points on those structures. optB88-vdW is close kin to rev-vdW-DF2, so their agreement shows little, and RPBE has no dispersion, so it binds large fragments too weakly. A star marks what is adsorbed. Each fragment is alone in its cell on a clean face, where a film that grows is crowded and rough. Energies are electronic, with no zero-point energy unless they say so. The slab is Ru96, with its lowest 48 atoms held, in a cell of 1.59 nm² by 25 Å, with a dipole correction. Its k-mesh is 2×2 shifted for structures and 2×2 shifted for energies, which are extrapolated from a Gaussian smearing of 0.2 eV. Each energy had a search for lower electronic states. rev-vdW-DF2's also tested for a magnet, and the other methods have spin only where it found one. Wavenumbers are with the slab held still, so by the reduced mass the stretch of a bond to one of its atoms is too low, by up to about half where that atom is much the lighter. Reactants and products are each at their lowest found, and apart, from runs that aren't among those timed here. Atoms count as bonded within 1.22 times the sum of their covalent radii plus 0.1 Å, and hollows of different stacking aren't told apart.", "search": "The learned potential PET-MAD began 32 scans, and refined the lowest, which it also tried at 24 other places. Another learned potential climbed from 32 copies of the lowest tops. DFT tried 1 of the lowest paths, and a lower one may exist. Moves between sites and conformers are taken to be faster than the step. One calculator jumped between all these structures, which is the likely cause of any warning on its trajectory's energy.", "known_errors": ["Against 15 barriers of small molecules on Ru, Rh, Ir and NiAl, derived from measurements (three are those of functionals that match molecular beams, one of them RPBE), the mean absolute error was 0.41 eV (46% of the mean size) in rev-vdW-DF2, 0.50 (55%) in r²SCAN+rVV10, 0.35 (39%) in optB88-vdW and 0.16 (18%) in RPBE. On average rev-vdW-DF2 put the 7 from the gas 0.56 eV (77%) too low, the 5 splittings on the surface 0.29 eV (31%) too low and the 3 recombinations 0.28 eV (22%) too high. In rev-vdW-DF2, 29 differences between them of over 0.2 eV (0.87 on average) were 58% off, and 86% had the right sign. So rev-vdW-DF2 missed our pass mark (0.2 eV and 25%, with differences under 50% off and 85% right in sign). RPBE met it. Trends between faces are barely tested. No measured case had a halogen, a precursor or a large ligand, or was on Mo or a silicide.", "In all 26 whole reactions that were checked against tabulated enthalpies (of metal halides, carbonyls and RuO₄), all four methods put the way from the gaseous precursor to the film too far uphill, by a mean 1.6 to 1.9 eV a molecule (47% to 57% of the mean size). Their spread doesn't show this error, and how it's shared among the steps is unknown.", "A random 162 steps were searched again on PET-MAD alone, about three times as hard and from another seed. In rev-vdW-DF2 its top was over 0.1 eV lower (about 14% of a typical barrier) in 24, and that much higher in 11. Only 10 of the lower ones were converged saddles that lead to the products, and those were at most 0.5 eV lower.", "As a test of the program alone, VASP made r²SCAN+rVV10 single points on the same structures for 1099 steps of smaller fragments without spin. Its barriers differed from our DFT code's by a mean 0.004 eV (0.6% of their mean size), and by at most 0.03."], "outcome": "The top is a saddle that was converged on DFT's forces, with a negative curvature along its mode. DFT relaxations from its two sides gave the structures before and after it. Those could stop at 0.05 eV/Å, so either may be a shelf and no true minimum.", "top_above_the_reactants_eV": {"rev-vdW-DF2": 0.26, "r²SCAN+rVV10": 0.31, "optB88-vdW": 0.14, "RPBE": 0.1, "range": "0.21 eV, 104% of their mean size (0.17 eV without RPBE)"}, "reaction_energy_eV": {"rev-vdW-DF2": -0.31, "r²SCAN+rVV10": -0.33, "optB88-vdW": -0.34, "RPBE": -0.37, "range": "0.06 eV, 18% of their mean size (0.03 eV without RPBE)", "signs": "agree"}, "rates": {"about": "By transition-state theory, at kT/h over the highest in free energy of the top and the two sides, with no tunnelling, diffusion or count of equivalent paths. Where two fragments meet, a constant is per site, and is to be multiplied by both coverages. The adsorbate's atoms vibrate harmonically on a rigid slab, with imaginary modes and those under 50 cm⁻¹ raised to that, which understates the entropy of what is loosely bound.", "°C": [200, 300, 400], "forward": {"rev-vdW-DF2_zero_point_change_to_the_top_eV": 0.03, "rev-vdW-DF2_prefactor_over_the_top_at_300_°C_per_s": "7.5e+12", "log10_rate_constant_per_s": {"rev-vdW-DF2": [9.8, 10.3, 10.7], "r²SCAN+rVV10": [9.2, 9.9, 10.3], "optB88-vdW": [11.1, 11.4, 11.6], "RPBE": [11.5, 11.8, 11.9], "range": [2.3, 1.9, 1.6], "range_without_RPBE": [1.9, 1.5, 1.3]}}, "backward": {"rev-vdW-DF2_zero_point_change_to_the_top_eV": 0.0, "rev-vdW-DF2_prefactor_over_the_top_at_300_°C_per_s": "1.0e+13", "log10_rate_constant_per_s": {"rev-vdW-DF2": [6.9, 8.0, 8.7], "r²SCAN+rVV10": [6.1, 7.3, 8.2], "optB88-vdW": [7.8, 8.8, 9.4], "RPBE": [7.9, 8.9, 9.5], "range": [1.8, 1.6, 1.3], "range_without_RPBE": [1.7, 1.5, 1.2]}}}, "in_rev-vdW-DF2": {"apart": {"RuO(PhEt)*": "Ru to 4 Ru; C to 1 Ru (×4); C to 2 Ru (×2); O to 2 Ru", "RuO*": "Ru to 4 Ru; O to 2 Ru", "PhEt*": "C to 1 Ru (×4); C to 2 Ru (×2)"}, "along_the_path": {"before": {"eV_against_the_top_on_the_structures_mesh": -0.06, "parting_Ru1–C10_Å": 2.48, "bonded": "Ru to 3 Ru; C to 1 Ru (×5); C to 2 Ru; O to 2 Ru"}, "top": {"eV_against_the_top_on_the_structures_mesh": 0.0, "parting_Ru1–C10_Å": 2.7, "bonded": "Ru to 5 Ru; C to 1 Ru (×5); C to 2 Ru; O to 2 Ru"}, "after": {"eV_against_the_top_on_the_structures_mesh": -0.41, "parting_Ru1–C10_Å": 3.5, "bonded": "Ru to 4 Ru; C to 1 Ru (×4); C to 2 Ru (×2); O to 2 Ru"}}, "at_the_top": {"bonds_to_the_slab_Å": {"Ru1–Ru(s)": [2.36, 2.42, 2.96, 3.04, 3.1], "C9–Ru(s)": [2.16], "C10–Ru(s)": [2.18], "C12–Ru(s)": [2.27], "C14–Ru(s)": [2.2], "C16–Ru(s)": [2.23], "C18–Ru(s)": [2.38, 2.5], "O20–Ru(s)": [2.03, 2.04]}, "own_bonds_Å": {"C2–C6": 1.53, "C6–C9": 1.52, "C9–C10": 1.48, "C10–C12": 1.45, "C12–C14": 1.46, "C14–C16": 1.47, "C9–C18": 1.46, "C16–C18": 1.45, "Ru1–O20": 1.94}, "bader_charge_e": -1.02, "bader_charges_e": {"Ru1": 0.37, "C2": 0.03, "C6": 0.06, "C9": -0.09, "C10": -0.16, "C12": -0.11, "C14": -0.11, "C16": -0.12, "C18": -0.13, "O20": -0.89}, "work_function_eV": {"clean": 5.2, "with_it": 4.43}, "d_band_centre_of_the_bonded_atoms_when_clean_eV": -1.38, "largest_move_of_a_slab_atom_Å": 0.14, "wavenumbers_cm-1": "88i 58 72 86 114 124 141 176 209 220 302 315 320 344 376 380 428 471 483 521 540 631 697 759 763 789 824 834 870 887 923 931 971 1025 1028 1076 1101 1121 1198 1241 1280 1289 1318 1330 1356 1359 1379 1416 1443 1448 2605 2891 2937 2943 3002 3009 3014 3023 3057 3060", "structure_Å": "Ru1 0.00 0.00 1.57; C2 3.30 0.76 4.53; H3 3.10 1.64 5.16; H4 2.57 -0.02 4.81; H5 4.30 0.38 4.78; C6 3.19 1.12 3.05; H7 2.19 1.54 2.82; H8 3.91 1.92 2.80; C9 3.43 -0.07 2.15; C10 2.39 -1.12 2.12; H11 1.51 -0.93 2.80; C12 2.76 -2.52 2.01; H13 2.06 -3.27 2.39; C14 4.16 -2.93 1.92; H15 4.41 -3.87 2.42; C16 5.20 -1.90 1.90; H17 6.15 -2.15 2.39; C18 4.81 -0.50 1.96; H19 5.58 0.20 2.30; O20 -1.55 1.17 1.53; Ru(s) 1.19 0.86 -0.27; Ru(s) -0.71 -1.44 -0.24; Ru(s) -0.92 2.51 0.13; Ru(s) -2.72 0.33 0.11; Ru(s) 1.91 -1.69 0.08; Ru(s) 3.71 0.40 0.05; Ru(s) 3.95 -3.40 -0.22; Ru(s) 5.72 -1.35 -0.20"}}, "notes": ["Whatever has over nine atoms other than H is in a wider cell than the rest. Each energy is taken against its own cell's clean slab."], "notes_on_the_results": {"doubts": ["RuO(PhEt)* has a ring that lies on the slab, and holds its Ru by only one carbon, so it's well on the way to splitting."]}, "run_times": ["a search for a fragment's poses with the learned potential PET-MAD (116 atoms): 1,185 s on 16 vCPUs (Intel Xeon).", "a search for a step's saddles with the learned potential PET-MAD (116 atoms): 3,833 s on 16 vCPUs (Intel Xeon).", "rev-vdW-DF2 search for a saddle and its ends in our DFT code, with the learned potential PET-MAD choosing the steps (116 atoms): 2,485 s on 16 vCPUs (Intel Xeon).", "rev-vdW-DF2 relaxation of a slab in our DFT code (96 atoms): 107 s on 16 vCPUs (Intel Xeon).", "rev-vdW-DF2 single point on a slab in our DFT code, with a search for lower electronic states, 3 runs (96 to 116 atoms): 45 to 1,246 s each on 16 vCPUs (AMD EPYC, Intel Xeon).", "r²SCAN+rVV10 single point on a slab in our DFT code, with a search for lower electronic states, 2 runs (96 to 116 atoms): 360 to 422 s each on 16 vCPUs (AMD EPYC, Intel Xeon).", "optB88-vdW single point on a slab in our DFT code, with a search for lower electronic states, 2 runs (96 to 116 atoms): 58 to 70 s each on 16 vCPUs (AMD EPYC).", "RPBE single point on a slab in our DFT code, with a search for lower electronic states, 2 runs (96 to 116 atoms): 39 to 107 s each on 16 vCPUs (AMD EPYC).", "searches for saddles and their ends with a learned potential, and not DFT (116 atoms): 37 s on one shared H100.", "rev-vdW-DF2 force constants of an adsorbate by finite differences in our DFT code, 4 runs (116 atoms): 871 to 1,612 s each on 16 vCPUs (AMD EPYC, Intel Xeon)."]}